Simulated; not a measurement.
{"title": "Na dissolved in NiSi₂", "series": ["Guests in NiSi₂, between the sites", "Guests in NiSi₂, on the Ni site", "Guests in NiSi₂, on the Si site", "Na in silicides, between the sites", "Na in silicides, on a metal's site", "Na in silicides, on a non-metal's site"], "method": "Plane-wave PAW DFT in our DFT code, in a neutral periodic cell of the ideal crystal, of fixed size, at 0 K, with no zero-point energy or spin–orbit coupling. The learned potential PET-MAD-S 1.6 proposed starting structures, and gives none of the values. r²SCAN relaxed them with quicker settings: a 2×2×2 k-mesh, a smearing of 0.2 eV, coarser grids, larger cores for a host's late metals, and plane waves that fade out around 390 eV. r²SCAN's energies are single points at those structures, on a 5×5×5 mesh (interpolated from a coarser one) with that cutoff at 510 eV and a search for lower electronic and magnetic states, and are extrapolated from a smearing of 0.1 eV to none. PBEsol, RPBE and optB86b-vdW gave single points on the coarse mesh, with spin only where r²SCAN has moments and with those structures stretched to each one's own lattice, and take r²SCAN's correction for the mesh.", "definitions": "A solution energy is that of putting one guest atom in the crystal, and is positive where that costs energy. The guest comes from body-centred cubic Na. A removed host atom goes to a reservoir at either of two limits. Each is where the host meets that pure element (face-centred cubic Ni; diamond-cubic Si) or, if that comes first, where the other element's vacancies cost nothing. Each method has its own limits, which are named as in r²SCAN. These are outer bounds, which ignore antisites, the host's other compounds and any that the guest would form. A relaxation volume is by how much the defect would swell a free crystal, from the cell's pressure. The strain energy is roughly what that swelling would take off the solution energy, and hasn't been taken off. A route's highest saddle includes the making of any vacancy, and so is its activation energy in equilibrium, along its easiest direction. Routes and sites that aren't listed aren't compared, and may be lower.", "known_errors": "These solution energies haven't been checked against measurements. Interstitials' barriers in compounds haven't been checked against measurements. In compounds, activation energies were on average 51% off the measured ones, and 9 of 10 were too high. That misses our mark for the values. In tests, a final mesh 1.6 times as dense moved 9 solution energies by 0.03 eV on average (0.9% of their size, and 0.06 eV at most). Cells of twice the size moved 15 solution energies by 0.05 eV on average (1.4% of their size, and 0.19 eV at most). VASP in our DFT code's place moved 9 solution energies by 0.01 eV on average (0.3% of their size, and 0.03 eV at most).", "host": {"name": "NiSi₂", "structure": "fluorite", "space_group": "Fm-3m (225)", "r²SCAN lattice constants, Å": [5.386, 5.386, 5.386], "r²SCAN bulk modulus, GPa": 161, "supercell": "192 sites, at least 15.23 Å from their images", "formation energy, eV per atom": {"r²SCAN": -0.35, "PBEsol": -0.45, "RPBE": -0.31, "optB86b-vdW": -0.33}, "r²SCAN mean Bader charges, e": {"Ni": -0.97, "Si": 0.49}, "r²SCAN chemical potentials, in eV from the pure elements'": {"Ni-rich (where Si vacancies cost nothing)": {"Ni": -0.71, "Si": -0.17}, "Si-rich": {"Ni": -1.05, "Si": 0.0}}}, "sites": {"on the Ni site": {"solution energy, eV": {"against pure Ni": {"r²SCAN": 6.4, "PBEsol": 6.15, "RPBE": 5.79, "optB86b-vdW": 5.65}, "Ni-rich (where Si vacancies cost nothing)": {"r²SCAN": 5.69, "PBEsol": 6.15, "RPBE": 5.79, "optB86b-vdW": 5.65}, "Si-rich": {"r²SCAN": 5.35, "PBEsol": 4.8, "RPBE": 4.85, "optB86b-vdW": 4.66}}, "agreement": "r²SCAN, PBEsol, RPBE and optB86b-vdW put its value against pure Ni from 5.65 to 6.40 eV, a spread of 12% of r²SCAN's value.", "in r²SCAN": {"guest's nearest atoms' distances, Å": {"Si": [2.52, 2.52, 2.52, 2.52, 2.52, 2.52, 2.52, 2.52]}, "guest's Bader charge, e": 0.7, "guest's Bader volume, Å³": 6.0, "guest's moment, μB": 0.0, "relaxation volume, Å³": 19.9, "those distances in the perfect crystal, Å": {"Si": [2.33, 2.33, 2.33, 2.33, 2.33, 2.33, 2.33, 2.33]}, "guest's distance from the site, Å": 0.01, "largest move of a host atom, Å": 0.19, "strain energy of the fixed cell, eV": 0.08, "atoms around the guest (x y z from it, Å)": "Si 1.45 1.46 1.45; Si 1.46 -1.45 1.46; Si -1.45 -1.46 -1.45; Si -1.46 -1.46 1.45; Si 1.45 -1.45 -1.46; Si -1.46 1.47 1.44; Si 1.45 1.46 -1.46; Si -1.45 1.46 -1.45"}}, "on the Si site": {"solution energy, eV": {"against pure Si": {"r²SCAN": 0.88, "PBEsol": 1.34, "RPBE": 1.27, "optB86b-vdW": 1.03}, "Ni-rich (where Si vacancies cost nothing)": {"r²SCAN": 0.71, "PBEsol": 0.66, "RPBE": 0.8, "optB86b-vdW": 0.54}, "Si-rich": {"r²SCAN": 0.88, "PBEsol": 1.34, "RPBE": 1.27, "optB86b-vdW": 1.03}}, "agreement": "r²SCAN, PBEsol, RPBE and optB86b-vdW put its value against pure Si from 0.88 to 1.34 eV, a spread of 52% of r²SCAN's value.", "in r²SCAN": {"guest's nearest atoms' distances, Å": {"Ni": [2.49, 2.49, 2.49, 2.49], "Si": [2.7, 2.7, 2.7, 2.71, 2.71, 2.71]}, "guest's Bader charge, e": 0.75, "guest's Bader volume, Å³": 6.5, "guest's moment, μB": 0.0, "relaxation volume, Å³": 3.1, "those distances in the perfect crystal, Å": {"Ni": [2.33, 2.33, 2.33, 2.33], "Si": [2.69, 2.69, 2.69, 2.69, 2.69, 2.69]}, "guest's distance from the site, Å": 0.0, "largest move of a host atom, Å": 0.16, "strain energy of the fixed cell, eV": 0.0, "atoms around the guest (x y z from it, Å)": "Ni 1.44 1.44 -1.44; Ni -1.44 1.44 1.44; Ni 1.44 -1.44 1.44; Ni -1.44 -1.44 -1.44; Si -2.70 0.00 0.00; Si 0.00 -2.70 0.00; Si 0.00 0.00 -2.70; Si 0.00 0.00 2.71; Si 0.00 2.71 0.00; Si 2.71 0.00 0.00"}}, "added, as an interstitial": {"solution energy, eV": {"r²SCAN": 3.48, "PBEsol": 3.24, "RPBE": 3.19, "optB86b-vdW": 2.99}, "agreement": "r²SCAN, PBEsol, RPBE and optB86b-vdW put it from 2.99 to 3.48 eV, a spread of 14% of r²SCAN's value.", "in r²SCAN": {"form": "The guest lies off the sites, 2.33 Å from the nearest.", "guest's nearest atoms' distances, Å": {"Si": [2.48, 2.48, 2.48, 2.48, 2.48, 2.48, 2.48, 2.48], "Ni": [2.72, 2.72, 2.72, 2.72, 2.72, 2.72]}, "guest's Bader charge, e": 0.74, "guest's Bader volume, Å³": 5.5, "guest's moment, μB": 0.0, "relaxation volume, Å³": 17.3, "atoms around the guest (x y z from it, Å)": "Si 1.43 1.43 1.43; Si -1.43 -1.43 -1.43; Si 1.43 1.43 -1.43; Si 1.43 -1.43 1.43; Si -1.43 1.43 1.43; Si 1.43 -1.43 -1.43; Si -1.43 1.43 -1.43; Si -1.43 -1.43 1.43; Ni -2.72 0.00 0.00; Ni 0.00 0.00 2.72; Ni 0.00 -2.72 0.00; Ni 0.00 0.00 -2.72; Ni 0.00 2.72 0.00; Ni 2.72 0.00 0.00", "strain energy of the fixed cell, eV": 0.06}}}, "compared": {"Ni-rich (where Si vacancies cost nothing)": {"lowest of these sites": {"r²SCAN": "Si site", "PBEsol": "Si site", "RPBE": "Si site", "optB86b-vdW": "Si site"}, "each route's highest saddle over the guest on its lowest site, or in a pair with a vacancy where that lies lower, eV": {"as an interstitial": {"r²SCAN": 5.14, "PBEsol": 4.76, "RPBE": 4.41, "optB86b-vdW": 4.6}, "by Si vacancies": {"r²SCAN": 1.48, "PBEsol": 1.39, "RPBE": 1.4, "optB86b-vdW": 1.32}}, "such a pair's depth under the lowest site, with its vacancy paid for and with no clusters, eV": {"on Si sites": {"r²SCAN": 0.06, "PBEsol": 0.04, "RPBE": 0.07, "optB86b-vdW": 0.01}}, "lowest of these routes": {"r²SCAN": "by Si vacancies", "PBEsol": "by Si vacancies", "RPBE": "by Si vacancies", "optB86b-vdW": "by Si vacancies"}}, "Si-rich": {"lowest of these sites": {"r²SCAN": "Si site", "PBEsol": "Si site", "RPBE": "Si site", "optB86b-vdW": "Si site"}, "each route's highest saddle over the guest on its lowest site, eV": {"as an interstitial": {"r²SCAN": 4.92, "PBEsol": 4.04, "RPBE": 3.87, "optB86b-vdW": 4.1}, "by Si vacancies": {"r²SCAN": 1.59, "PBEsol": 2.02, "RPBE": 1.8, "optB86b-vdW": 1.8}}, "lowest of these routes": {"r²SCAN": "by Si vacancies", "PBEsol": "by Si vacancies", "RPBE": "by Si vacancies", "optB86b-vdW": "by Si vacancies"}}}, "run_times": ["r²SCAN relaxation of the perfect supercell, in our DFT code (192 atoms): 103 s on 16 vCPUs (AMD EPYC).", "r²SCAN single points at the full cutoff, on the fine mesh with a search for lower electronic states, and on the coarse mesh, in our DFT code, 5 runs (192 to 193 atoms): 62 to 75 s each on one H100.", "single points in PBEsol, RPBE, optB86b-vdW, in our DFT code, 4 runs (192 to 193 atoms): 13 to 30 s each on one H100.", "relaxations of a reference crystal or molecule in each functional, in our DFT code, 8 runs (1 to 8 atoms): 6 to 19 s each on 8 vCPUs (AMD EPYC).", "a search for single sites' forms with the learned potential PET-MAD-S 1.6, which only proposes structures, 2 runs (192 atoms): 205 to 350 s each on 8 vCPUs (AMD EPYC).", "r²SCAN relaxations of one site, in our DFT code, 2 runs (192 atoms): 116 to 137 s each on 8 vCPUs (AMD EPYC 9755).", "a search for forms and paths with the learned potential PET-MAD-S 1.6, which only proposes structures (193 atoms): 2,374 s on 16 vCPUs (AMD EPYC).", "a stretch of the search for the lowest path, which is many r²SCAN relaxations and elastic bands, in our DFT code (193 atoms): 297 s on one H100."]}